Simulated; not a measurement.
{"formula": "InNbF6", "space_group": "R-3", "property": "orbital make-up of the electronic states", "method": {"name": "r²SCAN, with Löwdin's projections of the states", "program": "our DFT code", "known_error": "In our tests on 61 crystals, our DFT code and VASP agreed within 0.05 eV on a centre and 1 point on a share nine times in ten, but another choice of orbitals often changes a share by 10 to 60% of itself, and typically moves a centre by 0.1 eV, or by 0.3 for an early metal's d and 0.7 for a metal's p."}, "notes": ["Our DFT code projects the states on free atoms' orbitals, made orthogonal by Löwdin's method, and our own script averages over energy, so counts and shares are approximate.", "A shell's centre is the mean energy of the middle 80% of its filled states, over all its element's atoms, and its marks are the means around their 10% and 90% points. Its count includes its share of the bonds, so a formally empty shell has one too.", "What a shell has below the lowest energy that is counted, as in the 2s bands of N, O and F, is left out, so its count can be short.", "Energies are from the valence-band top, and states are counted down to −12 eV, or −17 for In 5s. A shell may have gaps between its marks, so its centre is a mean and needn't be a level. Weight in a distant band can pull a mark far out, and the centre too.", "The shares of the highest filled and the lowest empty state are means over any states that are degenerate with them. Those within 0.3 eV can differ, since a flatter band nearby can outweigh that state.", "The rest of the states lies in shells that aren't named, such as most elements' outer s, or in no orbital, as between the atoms. Most metals' empty p shells aren't projected on, so their neighbours' counts and shares take in part of that weight.", "These states are calculated without spin–orbit coupling, which would split In 5p.", "The remaining notes are on the crystal's structure and ground state.", "The gap of a halide in r²SCAN is typically 25 to 35% too narrow, by our tests."], "caution": "The crystal's structure or ground state is in some doubt; see the notes after the results.", "structure": {"cell": {"a": 5.365, "c": 18.197}, "sites": [["In", "3a", 0, 0, 0], ["Nb", "3b", 0, 0, 0.5], ["F", "18f", -0.0133, 0.2814, 0.5614]], "relaxed_in": "r²SCAN", "starting_structure": "a calculated one, made by putting other elements into a structure from the Materials Project or the Crystallography Open Database and relaxing it with the learned potential PET-OMat"}, "values": {"filled_shells": {"In 5s": {"electrons_per_atom": 1.9, "centre_eV": -0.61, "lower_mark_eV": -4.7, "upper_mark_eV": -0.1}, "In 5p": {"electrons_per_atom": 0.3, "centre_eV": -4.7, "lower_mark_eV": -6.3, "upper_mark_eV": -3.6}, "Nb 4d": {"electrons_per_atom": 2.2, "centre_eV": -5.7, "lower_mark_eV": -6.4, "upper_mark_eV": -5.2}, "F 2p": {"electrons_per_atom": 5.5, "centre_eV": -4.2, "lower_mark_eV": -5.9, "upper_mark_eV": -3.2}}, "shares_within_0.3_eV_of_the_valence_band_top_percent": {"In 5s": 79, "F 2p": 15, "Nb 4d": 2, "the rest": 3}, "shares_within_0.3_eV_of_the_conduction_band_bottom_percent": {"Nb 4d": 70, "F 2p": 22, "In 5p": 2, "the rest": 5}, "shares_of_the_highest_filled_state_percent": {"In 5s": 80, "F 2p": 19, "the rest": 2}, "shares_of_the_lowest_empty_state_percent": {"Nb 4d": 69, "F 2p": 19, "In 5p": 7, "the rest": 5}}, "ground_state": {"method": "r²SCAN", "program": "our DFT code", "energy_above_hull_meV_per_atom": 24, "magnetic_order": "none"}, "notes_on_the_results": {"notes": ["The remaining notes are on the crystal's structure and ground state.", "The crystal's relaxation moved far from the starting structure.", "The crystal lies 24 meV per atom above another structure of this formula, one from our own calculations in space group P2/c."]}, "run_times": {"this_property": ["Our DFT code, r²SCAN single point with density of states (8 atoms, 6×6×6 k-mesh, 12×12×12 k-mesh for the density of states): 11 s on 16 vCPUs (AMD EPYC)."]}}